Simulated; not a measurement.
{"material": "amorphous SiO₂/largely crystalline HfO₂ with an oxide layer of 75% Ho and 25% U", "family": "dipole layers between amorphous silica and largely crystalline hafnia", "design": {"dopant": "U", "codopant": "Ho", "share": 75}, "added_cations_1e14_per_cm2": {"Ho": 5.44, "U": 1.81}, "method": "Learned potentials made this structure. NEP89 quenched the two films, and PET-MAD relaxed them, and then, with every mass set to 25 u, melted the middle of the stack at 5000 K, held it at 3200 K for 4.5 ps, cooled it to 1400 K in 9 ps and then to 100 K, and relaxed it. r²SCAN in our DFT code at 500 eV (PAW, Γ point, dipole correction) then relaxed it for up to 12 steps, towards 0.12 eV/Å. Atoms tagged 0 stayed where the potentials put them, and those tagged 2 moved as one body. The undoped stacks' and crystalline oxides' values were calculated beforehand in our DFT code, with the same PAW files. A threshold shift is the vacuum step of a blank, which is the same stack with a layer of HfO₂, less this stack's. The learned potential is poor for open 4f shells, so it melted Y in place of Ho, and only the DFT relaxation tells the two apart. There Ho is trivalent, with its 4f electrons held in the core, so their levels are left out of the gap.", "check_against_measurements": "This method missed its check: for six elements, differences between mean shifts were 0.32 V off, where 0.25 was allowed and predicting no change gives 0.44. That supports a large change's direction, and not its size. The other quantities are unchecked. No measured shift was compared for Ho. No measured shift was compared for U.", "limits": "There is no silicon channel, gate metal or fixed charge, and the layer was put at the interface by hand. The potentials have no explicit long-range electrostatics. PET-MAD's energies favour large dipoles more than r²SCAN's do, so it probably exaggerates differences between layers. The slab's free faces can set its gap. The melt's height is fixed by an assumed volume for each oxide, which the added thickness mostly repeats.", "note": "This is one small glass. Its step scatters from glass to glass by 0.6 to 1.2 V, depending on the layer, so only the mean of many is a prediction. A state's shares are as our DFT code divides it among the atoms, and another division would give other shares.", "caution": "Some of these results are doubtful; see the notes after them.", "zero_of_the_shifts": "The blank only adds HfO₂ to HfO₂, which should shift nothing, yet its vacuum step lies 0.26 ± 0.05 V from that of the stack with no layer, for an unknown cause. So the zero of these shifts is unsure by about that much, and those from the blank were mostly more negative than the measured ones. This layer's mean shift is negative from the blank and positive from the stack with no layer, so the calculation doesn't show which way it moves a threshold.", "threshold_shift_of_all_cells_V": {"mean": -0.225, "standard_error": 0.073, "cells": 126, "mean_from_the_stack_with_no_layer": 0.042}, "r2SCAN": {"vacuum_step_hafnia_less_silica_eV": -0.447, "slab_gap_eV": 1.683, "highest_filled_state_shares": {"O": 0.94, "Si": 0.0, "Hf": 0.05, "Ho": 0.0, "U": 0.0}, "lowest_empty_state_shares": {"O": 0.08, "Si": 0.0, "Hf": 0.0, "Ho": 0.0, "U": 0.92}, "threshold_shift_V": -1.053, "largest_force_left_eV_per_angstrom": 0.06, "dopants": {"Ho": {"effective_coordination_number": 5.63, "oxygen_bond_angstrom": 2.254, "share_of_its_oxygens_on_Si": 0.51, "share_of_its_oxygens_on_Hf": 0.54}, "U": {"effective_coordination_number": 4.42, "oxygen_bond_angstrom": 2.005, "share_of_its_oxygens_on_Si": 0.4, "share_of_its_oxygens_on_Hf": 0.3}}, "Si_O_Si_bridges": 38, "oxygens_on_one_Si": 20, "O_O_bonds": 0}, "structure_from_the_learned_potentials": {"cell_angstrom": [10.5, 10.5, 30.0], "elements": "O Si O O O O Si O O O Si O O O Si O O Si O Si O Si O O O Si O Si Si O Si Si O O O O Si O O O O O Si O O O O O Si Si Si Si O O O O O O O O Si O O Si Si Si O O Si O Si O O Hf O Hf Hf Hf Hf O Hf O Hf Hf O O Hf O Hf O Hf O Hf O O Hf O O O Hf O Hf O O O O O O O O O O Hf O O O O O O O O O O O Hf Hf Hf O Hf O O Hf O O O O Hf O Hf O Hf O O O Ho Ho O O Ho O O O Ho O U O Ho O U O O O O O O O Ho", "tags": "01010000100110100100010101110100001000111101111011010101101111101001001111221122122112121211222211111221222112212122211112221221111212111222212111111111111111111111111", "positions_angstrom": [[2.121, 7.28, 5.468], [4.783, 2.439, 13.805], [10.264, 1.556, 8.203], [3.094, 4.144, 18.572], [2.691, 8.242, 7.958], [8.355, 8.876, 7.023], [4.831, 10.38, 6.352], [0.05, 10.174, 6.242], [0.506, 8.945, 16.291], [6.27, 8.581, 8.591], [0.687, 0.964, 6.98], [3.157, 10.334, 12.651], [1.419, 2.794, 10.219], [10.127, 7.461, 5.839], [2.213, 9.5, 13.683], [0.096, 8.623, 8.255], [5.405, 4.219, 6.618], [5.556, 7.208, 9.444], [1.073, 3.748, 7.808], [0.381, 2.865, 8.962], [3.674, 9.359, 5.774], [8.819, 2.168, 13.074], [3.021, 3.514, 5.945], [3.473, 2.212, 14.811], [0.8, 4.905, 5.484], [5.466, 7.542, 17.003], [8.379, 8.145, 12.115], [0.677, 0.019, 16.033], [0.868, 6.426, 6.052], [6.763, 6.205, 13.117], [1.425, 3.586, 6.233], [3.498, 0.993, 8.575], [4.831, 1.484, 5.878], [4.603, 10.494, 7.944], [4.401, 2.071, 12.224], [6.742, 6.724, 6.861], [9.913, 8.779, 6.793], [4.023, 2.496, 8.177], [3.365, 0.748, 10.15], [2.266, 3.596, 12.681], [5.508, 10.309, 11.379], [8.124, 0.93, 12.276], [6.857, 8.356, 7.105], [2.783, 5.058, 10.434], [5.112, 3.996, 13.941], [9.586, 3.663, 9.64], [6.504, 7.062, 10.678], [1.055, 6.288, 7.671], [2.946, 6.643, 10.832], [7.522, 6.775, 11.866], [1.317, 7.613, 8.561], [8.572, 1.762, 16.06], [0.813, 2.128, 5.83], [5.588, 8.761, 13.736], [2.126, 0.716, 7.722], [2.88, 8.49, 14.719], [4.457, 8.848, 17.158], [6.137, 9.443, 6.109], [8.558, 3.491, 12.143], [1.502, 7.318, 10.179], [4.105, 0.61, 11.593], [0.388, 4.866, 11.559], [5.805, 6.965, 18.518], [5.452, 5.758, 7.231], [9.377, 4.369, 11.085], [3.242, 7.932, 6.44], [4.287, 6.706, 6.625], [4.078, 7.48, 10.028], [4.372, 2.923, 6.634], [5.309, 5.519, 8.838], [1.809, 4.033, 11.224], [3.076, 6.715, 12.411], [0.748, 2.916, 18.641], [10.433, 4.345, 17.222], [2.608, 3.354, 22.511], [4.359, 4.768, 22.997], [4.346, 5.59, 19.248], [9.829, 3.428, 20.373], [4.358, 10.015, 23.01], [6.113, 5.88, 22.716], [6.059, 8.309, 20.463], [9.607, 3.35, 22.515], [0.858, 4.766, 22.997], [2.47, 8.113, 20.387], [1.202, 3.376, 15.782], [2.608, 0.628, 22.714], [9.597, 8.54, 20.332], [4.357, 8.642, 24.482], [1.027, 0.608, 19.331], [7.854, 3.393, 24.469], [4.332, 0.013, 18.851], [6.059, 4.413, 18.881], [9.609, 2.1, 24.098], [2.608, 8.602, 22.527], [4.355, 3.396, 24.467], [0.859, 10.014, 23.01], [8.186, 2.318, 14.567], [7.779, 9.869, 20.871], [2.979, 1.518, 19.385], [1.575, 2.433, 14.11], [9.796, 0.742, 15.774], [7.86, 4.766, 23.0], [0.858, 6.2, 24.527], [4.428, 7.024, 20.744], [4.359, 0.957, 24.527], [6.105, 3.356, 22.512], [6.106, 8.603, 22.527], [0.973, 4.57, 20.932], [7.896, 4.509, 20.886], [0.859, 0.956, 24.528], [0.861, 3.394, 24.467], [7.86, 7.354, 20.441], [2.609, 7.347, 24.106], [4.322, 4.211, 20.845], [7.864, 6.2, 24.53], [9.608, 0.623, 22.719], [6.11, 0.628, 22.716], [2.442, 9.492, 18.878], [0.769, 1.936, 20.844], [7.499, 0.902, 16.973], [0.639, 7.349, 20.29], [9.61, 5.878, 22.712], [9.606, 8.6, 22.525], [4.358, 6.201, 24.526], [6.32, 3.189, 20.409], [7.857, 10.014, 23.012], [6.109, 2.104, 24.097], [9.734, 4.893, 19.007], [2.381, 3.264, 20.346], [5.778, 1.43, 19.65], [4.538, 1.018, 17.14], [2.609, 2.104, 24.096], [0.878, 9.764, 20.899], [2.607, 5.88, 22.711], [4.373, 9.644, 20.802], [9.636, 10.29, 19.015], [7.658, 0.49, 19.113], [7.859, 0.955, 24.532], [9.61, 7.346, 24.106], [0.859, 8.641, 24.482], [6.11, 7.349, 24.108], [0.662, 6.234, 16.648], [7.854, 8.64, 24.483], [2.879, 6.878, 18.746], [2.4, 7.727, 16.767], [4.787, 6.174, 13.899], [9.104, 7.777, 18.13], [9.016, 2.991, 16.954], [5.878, 10.22, 15.92], [7.834, 9.812, 14.543], [8.63, 5.573, 16.728], [5.747, 1.133, 14.175], [7.823, 5.798, 18.898], [4.534, 6.48, 16.176], [9.305, 7.408, 16.233], [1.48, 0.743, 17.215], [2.933, 2.487, 17.116], [8.702, 5.847, 11.144], [6.882, 9.911, 12.903], [6.222, 9.557, 18.816], [10.409, 2.021, 13.139], [6.832, 8.021, 16.304], [1.562, 0.281, 14.643], [9.662, 7.027, 14.393], [0.968, 8.952, 12.852], [8.194, 2.212, 19.959], [10.451, 7.298, 12.303]]}, "structure_after_r2SCAN": {"cell_angstrom": [10.5, 10.5, 30.0], "elements": "O Si O O O O Si O O O Si O O O Si O O Si O Si O Si O O O Si O Si Si O Si Si O O O O Si O O O O O Si O O O O O Si Si Si Si O O O O O O O O Si O O Si Si Si O O Si O Si O O Hf O Hf Hf Hf Hf O Hf O Hf Hf O O Hf O Hf O Hf O Hf O O Hf O O O Hf O Hf O O O O O O O O O O Hf O O O O O O O O O O O Hf Hf Hf O Hf O O Hf O O O O Hf O Hf O Hf O O O Ho Ho O O Ho O O O Ho O U O Ho O U O O O O O O O Ho", "tags": "01010000100110100100010101110100001000111101111011010101101111101001001111221122122112121211222211111221222112212122211112221221111212111222212111111111111111111111111", "positions_angstrom": [[2.121, 7.28, 5.468], [5.077, 2.293, 13.683], [10.264, 1.556, 8.203], [3.654, 3.876, 18.377], [2.691, 8.242, 7.958], [8.355, 8.876, 7.023], [4.831, 10.38, 6.352], [0.05, 10.174, 6.242], [0.912, 8.756, 16.152], [6.27, 8.581, 8.591], [0.687, 0.964, 6.98], [3.478, 9.982, 12.471], [1.463, 2.764, 10.18], [10.127, 7.461, 5.839], [2.548, 9.228, 13.56], [0.096, 8.623, 8.255], [5.405, 4.219, 6.618], [5.601, 7.208, 9.439], [1.073, 3.748, 7.808], [0.381, 2.865, 8.962], [3.674, 9.359, 5.774], [9.147, 2.085, 13.013], [3.021, 3.514, 5.945], [3.831, 2.026, 14.73], [0.8, 4.905, 5.484], [6.004, 7.337, 16.797], [8.556, 8.063, 12.039], [1.108, -0.173, 15.868], [0.868, 6.426, 6.052], [6.862, 6.173, 13.048], [1.425, 3.586, 6.233], [3.498, 0.993, 8.575], [4.831, 1.484, 5.878], [4.603, 10.494, 7.944], [4.502, 1.88, 12.181], [6.742, 6.724, 6.861], [9.913, 8.779, 6.793], [4.023, 2.496, 8.177], [3.426, 0.686, 10.137], [2.483, 3.576, 12.58], [5.771, 10.276, 11.196], [8.472, 0.926, 12.086], [6.857, 8.356, 7.105], [2.843, 5.031, 10.296], [5.359, 3.86, 13.768], [9.606, 3.643, 9.646], [6.61, 7.059, 10.627], [1.055, 6.288, 7.671], [3.02, 6.594, 10.768], [7.632, 6.735, 11.806], [1.317, 7.613, 8.561], [9.026, 1.59, 15.963], [0.813, 2.128, 5.83], [5.943, 8.873, 13.673], [2.126, 0.716, 7.722], [3.249, 8.232, 14.598], [5.006, 8.652, 16.959], [6.137, 9.443, 6.109], [8.786, 3.472, 12.231], [1.549, 7.284, 10.164], [4.313, 0.433, 11.479], [0.515, 4.846, 11.514], [6.361, 6.713, 18.289], [5.452, 5.758, 7.231], [9.49, 4.338, 11.099], [3.242, 7.932, 6.44], [4.287, 6.706, 6.625], [4.128, 7.498, 10.009], [4.372, 2.923, 6.634], [5.309, 5.519, 8.838], [1.926, 4.003, 11.155], [3.212, 6.576, 12.336], [1.31, 2.7, 18.442], [10.944, 4.136, 17.086], [3.174, 3.047, 22.324], [4.924, 4.461, 22.81], [4.903, 5.319, 19.037], [10.371, 3.158, 20.194], [4.924, 9.708, 22.824], [6.678, 5.573, 22.53], [6.609, 8.036, 20.28], [10.173, 3.043, 22.328], [1.424, 4.458, 22.81], [3.037, 7.842, 20.205], [1.64, 3.187, 15.633], [3.174, 0.321, 22.528], [10.146, 8.234, 20.154], [4.923, 8.334, 24.295], [1.56, 0.316, 19.16], [8.42, 3.086, 24.283], [4.885, -0.222, 18.675], [6.615, 4.151, 18.699], [10.175, 1.792, 23.912], [3.173, 8.295, 22.34], [4.92, 3.089, 24.281], [1.425, 9.706, 22.824], [8.548, 2.168, 14.518], [8.341, 9.578, 20.688], [3.493, 1.245, 19.189], [1.951, 2.263, 13.959], [10.266, 0.613, 15.602], [8.426, 4.459, 22.814], [1.424, 5.893, 24.341], [4.997, 6.736, 20.542], [4.925, 0.65, 24.34], [6.671, 3.048, 22.326], [6.672, 8.296, 22.34], [1.532, 4.281, 20.748], [8.444, 4.227, 20.698], [1.425, 0.649, 24.342], [1.427, 3.087, 24.281], [8.396, 7.062, 20.292], [3.174, 7.04, 23.919], [4.881, 3.935, 20.649], [8.43, 5.892, 24.344], [10.174, 0.316, 22.532], [6.676, 0.321, 22.53], [2.978, 9.199, 18.637], [1.305, 1.661, 20.633], [7.992, 0.67, 16.844], [1.203, 7.073, 20.108], [10.175, 5.571, 22.526], [10.172, 8.292, 22.339], [4.924, 5.894, 24.339], [6.868, 2.92, 20.225], [8.423, 9.706, 22.826], [6.674, 1.797, 23.911], [10.272, 4.668, 18.87], [2.937, 2.997, 20.162], [6.322, 1.156, 19.489], [5.029, 0.813, 16.971], [3.175, 1.797, 23.91], [1.467, 9.472, 20.705], [3.173, 5.573, 22.525], [4.899, 9.354, 20.599], [10.18, 10.004, 18.832], [8.213, 0.209, 18.958], [8.424, 0.647, 24.345], [10.176, 7.039, 23.919], [1.424, 8.334, 24.295], [6.676, 7.042, 23.921], [1.111, 6.08, 16.509], [8.42, 8.333, 24.297], [3.427, 6.618, 18.556], [2.887, 7.644, 16.714], [4.92, 5.961, 13.794], [9.588, 7.5, 18.025], [9.497, 2.798, 16.871], [6.356, 10.069, 15.739], [8.216, 9.842, 14.313], [9.112, 5.351, 16.579], [6.141, 1.082, 14.005], [8.349, 5.522, 18.762], [5.014, 6.305, 16.003], [9.759, 7.181, 16.112], [1.958, 0.497, 17.044], [3.376, 2.228, 16.971], [8.778, 5.782, 11.09], [7.204, 9.93, 12.713], [6.762, 9.297, 18.645], [10.736, 1.939, 13.038], [7.37, 7.849, 16.102], [1.978, 0.072, 14.474], [9.984, 6.756, 14.254], [1.224, 8.736, 12.822], [8.74, 1.943, 19.759], [10.588, 7.192, 12.213]]}, "notes_on_the_results": {"known_limit": "Where our DFT code holds a lanthanide's 4f shell in the core, it uses pslibrary's PAW files with an added f projector. That projector was set by agreement with VASP, so a repeat in VASP isn't wholly independent. "}, "run_times": ["melt and quench of 2 cells with the learned potential PET-MAD, 64 runs (167 atoms): 2,405 to 5,706 s each on 4 vCPUs (AMD EPYC, Intel Xeon).", "r²SCAN relaxation in our DFT code, 128 runs (167 atoms): 357 to 2,439 s each on 16 vCPUs (AMD EPYC, Intel Xeon).", "HSE06 single point in our DFT code, 4 runs (167 atoms): 671 to 1,507 s each on 16 vCPUs (AMD EPYC, Intel Xeon)."]}